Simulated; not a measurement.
{"formula": "La6Mg2CoRu", "space_group": "Fm-3m", "property": "magnetic ground state among collinear orders", "method": {"name": "r²SCAN", "program": "dft", "known_error": "On metals of V to Ni other than oxides and halides in our tests, it told rightly whether a magnet has a net moment or is an antiferromagnet in 82 of 96, made strong magnets' net moments 14% too large on average, and gave moments to 13 of 22 that have no magnetic order. Its competing phases and elements may have used any of our builds. Put on one zero, their energies agreed within 0.13 meV per atom in nine of ten, but about one magnetic run in fifty ended in another state."}, "notes": ["r²SCAN puts the magnetic metals Cr, Fe and Co too low in energy beside many of their compounds, so one that has been made can seem unstable, most of all where that element is among its competing phases."], "values": {"magnetic_order": "none", "kind_of_order_is_decided_in_this_method": true, "net_moment_μB_per_formula_unit": 0.0}, "structure": {"cell": {"a": 10.907}, "sites": [["La", "24e", 0.247, 0, 0], ["Mg", "8c", 0.25, 0.25, 0.25], ["Co", "4a", 0, 0, 0], ["Ru", "4b", 0.5, 0.5, 0.5]], "relaxed_in": "r²SCAN", "starting_structure": "a calculated one from the Alexandria database"}, "ground_state": {"method": "r²SCAN", "program": "dft", "energy_above_hull_meV_per_atom": 64}, "notes_on_the_results": {"notes": ["The crystal's relaxation began in space group I4/mmm with 10 atoms in the primitive cell, and ended within 0.03 Å of the higher symmetry of space group Fm-3m.", "No lower state came from starting with parallel or opposed spins."]}}